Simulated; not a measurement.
{"formula": "C8H17NSSi", "space_group": "P-1", "property": "band gap", "method": {"name": "HSE06, without phonons or spin–orbit coupling, but for the values that name the coupling", "program": "dft", "known_error": ""}, "notes": ["Coordinates of k are in the reciprocal axes of the conventional cell."], "structure": {"cell": {"a": 6.269, "b": 6.878, "c": 13.799, "alpha": 92.13, "beta": 99.26, "gamma": 112.98}, "sites": [["N", "2i", 0.1029, 0.3353, 0.1254], ["H", "2i", 0.0815, 0.7797, 0.5199], ["H", "2i", 0.1228, 0.159, 0.5633], ["H", "2i", 0.0823, 0.8892, 0.7864], ["H", "2i", 0.1564, 0.4249, 0.5589], ["H", "2i", 0.1736, 0.4115, 0.3553], ["H", "2i", 0.218, 0.2703, 0.772], ["H", "2i", 0.2064, 0.4424, 0.9199], ["H", "2i", 0.2319, 0.0989, 0.12], ["H", "2i", 0.1722, 0.963, 0.9155], ["H", "2i", 0.2516, 0.772, 0.8592], ["H", "2i", 0.3464, 0.3039, 0.0433], ["H", "2i", 0.3062, 0.158, 0.345], ["H", "2i", 0.4187, 0.5887, 0.3098], ["H", "2i", 0.4129, 0.6067, 0.4372], ["H", "2i", 0.4466, 0.3553, 0.1722], ["H", "2i", 0.489, 0.0519, 0.2981], ["H", "2i", 0.4983, 0.9139, 0.5728], ["Si", "2i", 0.1546, 0.7634, 0.3474], ["C", "2i", 0.0262, 0.2615, 0.5544], ["C", "2i", 0.063, 0.3065, 0.7716], ["C", "2i", 0.0608, 0.4031, 0.8571], ["C", "2i", 0.1337, 0.5376, 0.1244], ["C", "2i", 0.1139, 0.8309, 0.8577], ["C", "2i", 0.2924, 0.2688, 0.1143], ["C", "2i", 0.3042, 0.5753, 0.3633], ["C", "2i", 0.3834, 0.0411, 0.3551], ["S", "2i", 0.3792, 0.7295, 0.1014]], "relaxed_in": "r²SCAN+rVV10", "starting_structure": "a measured one from the Crystallography Open Database"}, "values": {"band_gap_eV": 3.89, "gap_type": "indirect, but nearly direct", "valence_top_at": "zone-boundary point k = (0, 0, 0.5)", "conduction_bottom_at": "zone-boundary point k = (0.5, 0, −0.5)", "least_direct_gap_eV": 3.91, "least_direct_gap_at": "zone-boundary point k = (0.5, 0, −0.5)", "band_gap_with_spin_orbit_eV": 3.89}, "ground_state": {"method": "r²SCAN+rVV10", "program": "dft", "energy_above_hull_meV_per_atom": 181, "band_gap_eV": 3.0, "magnetic_order": "none"}, "notes_on_the_results": {"notes": ["Spin–orbit coupling doesn't change the gap in r²SCAN on this structure, and so is taken not to change HSE06's.", "The remaining notes are on the crystal's structure and ground state.", "Its volume ends 6% smaller than in the measured structure from which it began. The calculation leaves out thermal and zero-point expansion."]}, "run_times": {"this_property": ["HSE06 single point with band energies (56 atoms, 24 k-points, bands at 5 k-points): 53 s on 32 vCPUs (Intel Xeon).", "r²SCAN single point, 2 runs (56 atoms): 10 s (24 k-points) and 13 s (80 k-points) on 16 vCPUs (AMD EPYC).", "r²SCAN single point with band energies, 2 runs (56 atoms, 24 k-points): 11 s (bands at 46 k-points) and 18 s (bands at 87 k-points) on 16 vCPUs (AMD EPYC).", "r²SCAN+SOC single point with band energies (56 atoms, 24 k-points, with a search for the band edges over many further k-points): 19 s on 16 vCPUs (AMD EPYC).", "Together these used 47 vCPU-minutes.", "Of these, the runs added for a study of the band edges with spin–orbit coupling (methods run: r²SCAN, r²SCAN+SOC) used 19 vCPU-minutes.", "A calculation may also rest on runs that weren't added for it."]}}